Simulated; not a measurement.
{"formula": "FeI2", "space_group": "C2/m", "property": "the band gap in LAK, TASK, mTASK or HLE17, semilocal stand-ins for a hybrid", "method": {"name": "a meta-GGA made for gaps, starting from the crystal as relaxed in r²SCAN+U+rVV10 (U = 2.5 eV on Fe)", "program": "VASP 6.6.1", "settings": {"functional": "HLE17"}, "run_in": "HLE17", "in_general": "Each meta-GGA is self-consistent on the ground state's structure and magnetic order, without spin–orbit coupling. In our tests against measured gaps, mean errors for s–p semiconductors and wide-gap insulators were: TASK +0.1 and −0.5 eV, mTASK +0.4 and +0.5, LAK −0.2 and −2.4, HLE17 −0.3 and −1.7, and r²SCAN −0.6 and −2.5. All were low for oxides with empty d shells, and TASK averaged −0.7 in oxides and fluorides. VASP gives the levels, and our own scripts find the band edges. Any check in GPAW calls Libxc through a wrapper of our own for LAK and HLE17, and makes some of its PAW files afresh.", "caveats": ["HLE17's authors scaled its exchange and correlation empirically, partly to match semiconductors' measured band gaps, and this crystal may have been among those used."]}, "values": {"band_gap_in_HLE17_in_eV": 0.88, "excess_of_the_least_direct_gap_over_the_band_gap_in_HLE17_in_eV": 0.13}, "structure": {"cell": {"a": 7.097, "b": 4.024, "c": 6.782, "beta": 90.2}, "sites": [["Fe", "2a", 0, 0, 0], ["I", "4i", 0.3333, 0, 0.7599]], "relaxed_in": "r²SCAN+U+rVV10 (U = 2.5 eV on Fe)", "starting_structure": "a calculated one from the Materials Project"}, "notes_on_the_results": {"notes": ["Band gap in HLE17, by VASP, on the structure and in the magnetic order that r²SCAN+U+rVV10 gave: 0.88 eV, indirect. The least direct gap is 1.01 eV. That is in the zone of the magnetic cell, which is twice as large as the crystal's primitive cell and folds its bands. It has no U, but was started by a run in r²SCAN with one, in the ground state's filling of the d orbitals, and kept that filling.", "Band gap in r²SCAN+U+rVV10 itself, by our DFT code in the ground state: 1.92 eV, indirect.", "Moments within atomic spheres in HLE17: Fe 3.57 μB (r²SCAN+U+rVV10 has 3.65)."]}, "run_times": {"this_calculation": ["VASP, HLE17 ground state and band-edge search, including its r²SCAN+U start (6 atoms, 48 k-points, spin-polarised): 12 min on 16 vCPUs (AMD EPYC)."]}}